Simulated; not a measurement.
{"formula": "BaMnMoO6", "space_group": "P312", "property": "refractive index and optical absorption", "method": {"name": "r²SCAN+U by independent particles, moved to HSE06's gap, without excitons, local fields, phonons or spin–orbit coupling", "program": "dft", "known_error": "We have no test on magnets, and in our tests on 54 other crystals with direct gaps over 1.2 eV, it missed the refractive index measured below the gap by 3% on average."}, "notes": ["In a magnet one shift for all transitions is crude, and those within an ion's own shell, which colour many such crystals, are missing.", "The onsets share the error of HSE06's gap. In our tests on 44 magnetic insulators of 3d metals, HSE06 missed the measured gap, mostly an edge of absorption, by 0.7 eV on average, and was usually too wide.", "Coordinates of k are in the reciprocal axes of the conventional cell.", "The remaining notes are on the crystal's structure and ground state.", "In our tests on oxides, the gap in r²SCAN with a U missed measured ones by 0.5 eV on average, and was about as often too wide as too narrow.", "r²SCAN+U can choose the wrong magnetic order, or give one to a crystal that really has none."], "caution": "The crystal's structure or ground state is in some doubt; see the notes after the results.", "values": {"refractive_index_at_long_wavelengths": 2.19, "electronic_permittivity": 4.79, "refractive_index_at_589_nm": 2.29, "refractive_index_at_589_nm_by_polarisation": {"across c": 2.35, "along c": 2.18}, "birefringence_at_long_wavelengths": 0.14, "birefringence_at_589_nm": 0.171, "abbe_number": 15, "onset_of_direct_absorption_at_1_per_μm_eV": 3.46, "onset_above_band_gap_eV": 0.07, "onset_of_direct_absorption_at_10_per_μm_eV": 3.93, "direct_absorption_at_589_nm_per_μm": 0, "efficiency_of_an_ideal_solar_cell_0.5_μm_thick_by_direct_absorption_percent": 1.4}, "structure": {"cell": {"a": 5.116, "c": 5.709}, "sites": [["Ba", "1a", 0, 0, 0], ["Mn", "1d", "1/3", "2/3", 0.5], ["Mo", "1f", "2/3", "1/3", 0.5], ["O", "6l", 0.002, 0.3957, 0.311]], "relaxed_in": "r²SCAN+U (U = 1.7 eV on Mn and 2.7 eV on Mo)", "starting_structure": "a calculated one from the Alexandria database"}, "ground_state": {"method": "r²SCAN+U", "program": "dft", "energy_above_hull_meV_per_atom": 80, "magnetic_order": "ferromagnetic", "kind_of_order_is_decided_in_this_method": false}, "notes_on_the_results": {"notes": ["Every transition is moved up by 1.08 eV, which makes the least direct gap 3.43 eV, as in HSE06. The band gap in HSE06 is 3.40 eV, and without phonons nothing is absorbed between the two.", "The transition across r²SCAN+U's least direct gap, at a point near k = (0.33, 0.33, 0.03), is weak: its Kane energy 2|p|²/m is 0.15 eV, as a mean over polarisations (0.00 across c and 0.44 along c). The first transition at that point whose mean Kane energy is 1 eV or more lies 1.09 eV higher.", "Some polarisation reaches 1 per μm at 3.43 eV, and at 3.53 eV all of them do, a spread of 0.10 eV. By axis, it is first reached at 3.53 eV across c and 3.43 eV along c.", "Up to 10 eV, the mean ε₂, smoothed by 0.1 eV, has peaks of 7.5 at 5.2 eV and 5.3 at 9.2 eV.", "The remaining notes are on the crystal's structure and ground state.", "The magnetic order is undecided, since the lowest states are too close to rank with confidence.", "The gap depends on the order: in r²SCAN+U and on the same k-points, another state, with opposed spins and no net moment, has a gap that is 0.08 eV wider."]}, "run_times": {"this_property": ["HSE06 single point with band energies (9 atoms, 4×4×4 k-mesh, bands at 3 k-points, spin-polarised): 35 s on 16 vCPUs (AMD EPYC).", "r²SCAN+U single point with independent-particle optics (9 atoms, 8×8×8 k-mesh, 83 bands, k·p interpolation between the k-points, spin-polarised): 1.8 min on 4 vCPUs (AMD EPYC).", "r²SCAN+U single point with independent-particle optics (9 atoms, 8×8×8 k-mesh, 1 k-point for the optics, 29 empty bands, spin-polarised): 77 s on 4 vCPUs (AMD EPYC).", "Together these used 22 vCPU-minutes."]}}